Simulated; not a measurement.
{"formula": "VPO4·H2O", "space_group": "C2/c", "property": "effective masses", "method": {"name": "r²SCAN+U without spin–orbit coupling or phonons, as the bare bands' conductivity masses, averaged over each edge's carriers at 300 K", "program": "The DFT code and BoltzTraP2 26.3.1"}, "notes": ["A carrier's mass is the harmonic mean over directions.", "The distance to the next band is the least at one k-point, among the states within 0.1 eV of the edge.", "A density-of-states mass is that of one band with both spins which would hold as many carriers.", "The moments are held in their order, which a real crystal may have lost at 300 K. Another order, even of nearly the same energy, can halve or double a heavy mass.", "These masses can depend strongly on the U, and with the same U two codes differed by a quarter in one of our tests. Real carriers in such a crystal may hop as small polarons, which are left out.", "Coordinates of k are in the reciprocal axes of the conventional cell.", "The remaining notes are on the crystal's structure and ground state.", "In our tests on oxides, the gap in r²SCAN with a U missed measured ones by 0.5 eV on average, and was about as often too wide as too narrow.", "r²SCAN+U can choose the wrong magnetic order, or give one to a crystal that really has none."], "caution": "Some of these results are doubtful; see the notes after them.", "structure": {"cell": {"a": 6.667, "b": 7.869, "c": 7.363, "beta": 114.89}, "sites": [["V", "4c", 0.25, 0.25, 0], ["H", "8f", 0.0898, 0.0429, 0.7012], ["P", "4e", 0, 0.42, 0.25], ["O", "4e", 0, 0.8825, 0.25], ["O", "8f", 0.027, 0.3088, 0.0916], ["O", "8f", 0.2083, 0.4676, 0.8495]], "relaxed_in": "r²SCAN+U (U = 1 eV on V)", "starting_structure": "a guess, made by putting other elements into another crystal's structure, and relaxing or resizing it with learned potentials"}, "values": {"electron_mass_mₑ": 4.6, "electron_masses_by_direction_mₑ": {"at 18° from a": 2.6, "along b": 4.4, "at 18° from the normal to the ab plane": 24}, "electron_density_of_states_mass_mₑ": 7.3, "effective_density_of_conduction_states_at_300_K_per_cm3": 4.9e+20, "conduction_bottom_at": "zone-boundary point k = (0.5, 0.5, −0.5)", "distance_to_the_next_conduction_band_of_its_spin_eV": 0.0, "distance_to_the_conduction_bottom_of_the_other_spin_eV": 1.3, "hole_mass_mₑ": 14, "hole_masses_by_direction_mₑ": {"at 7° from the normal to the ab plane": 12, "along b": 14, "at 7° from a": 17}, "hole_density_of_states_mass_mₑ": 12, "effective_density_of_valence_states_at_300_K_per_cm3": 1.1e+21, "valence_top_at": "near k = (0.67, 0, −0.5)", "distance_to_the_next_valence_band_of_its_spin_eV": 0.0, "distance_to_the_valence_top_of_the_other_spin_eV": 1.47}, "ground_state": {"method": "r²SCAN+U", "program": "dft", "energy_above_hull_meV_per_atom": 0, "magnetic_order": "ferromagnetic"}, "notes_on_the_results": {"notes": ["The gap of these bands, 1.76 eV, is well under HSE06's, 3.35, but HSE06 can overstate the gaps of such compounds, so either may be the nearer."], "on_the_method": {"known_error": "We have no test on magnets or on bands as narrow as its electrons' and holes', whose masses depend strongly on the functional and the U, and whose real carriers often hop as small polarons."}}, "run_times": {"this_property": ["r²SCAN+U single point with band energies, 6 runs (18 atoms, 288 k-points, spin-polarised): from 9 s (bands at 1 k-point) to 41 s (bands at 266 k-points) on 16 vCPUs, summing to 2.3 min.", "BoltzTraP2, band interpolation and Boltzmann transport (18 atoms, 6 bands, 611 irreducible k-points): 18 s on 4 vCPUs (Intel Xeon).", "Together these used 38 vCPU-minutes."]}}